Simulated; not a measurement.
{"formula": "KAsSe2", "space_group": "Cc", "property": "relaxed structure and ground state", "method": {"name": "optB86b-vdW", "program": "VASP 6.6.1", "in_general": "The crystal is relaxed with density functional theory in VASP, a plane-wave PAW code, using optB86b-vdW, a nonlocal van der Waals functional, with spin. DFT starts from a learned potential's guess (PET-MAD or PET-OMat) where that lies near the starting structure, and from the starting structure too where the guess goes far. A few collinear magnetic orders are tried wherever a moment survives, and the relaxation keeps the starting symmetry unless such an order lowers it. All this is at 0 K, for perfectly ordered crystals, without zero-point energy, spin–orbit coupling or a Hubbard U. VASP gives the energies, forces and stresses, and our own optimiser moves the atoms and the cell, with the stress corrected for the finite cutoff.", "caveats": ["It is sometimes given in P1, a subgroup of this structure's Cc."]}, "values": {"volume_Å3_per_atom": 30.31, "density_g_per_cm3": 3.73, "formation_energy_eV_per_atom": -0.619, "band_gap_eV": 1.4, "least_direct_gap_eV": 1.48, "magnetic_order": "none"}, "structure": {"cell": {"a": 7.752, "b": 10.398, "c": 12.709, "beta": 108.79}, "sites": [["K", "4a", 0, 0.0264, 0], ["K", "4a", 0.0647, 0.2799, 0.7695], ["As", "4a", 0.0143, 0.4306, 0.4483], ["As", "4a", 0.0665, 0.3387, 0.1787], ["Se", "4a", 0.3049, 0.4884, 0.2092], ["Se", "4a", 0.3541, 0.2255, 0.0099], ["Se", "4a", 0.339, 0.0492, 0.7456], ["Se", "4a", 0.3721, 0.1341, 0.4801]], "relaxed_in": "optB86b-vdW", "starting_structure": "a calculated one from the Materials Project", "before_relaxation": {"space_group": "Cc", "cell": {"a": 7.836, "b": 10.796, "c": 12.763, "beta": 107.81}, "sites": [["K", "4a", 0, 0.014, 0], ["K", "4a", 0.0596, 0.2744, 0.7615], ["As", "4a", 0.0119, 0.4261, 0.4442], ["As", "4a", 0.0746, 0.3511, 0.1783], ["Se", "4a", 0.3071, 0.4932, 0.2112], ["Se", "4a", 0.3431, 0.2189, 0.0012], ["Se", "4a", 0.3488, 0.0459, 0.7471], ["Se", "4a", 0.3921, 0.1241, 0.4842]]}}, "measured": ["Measured at an unlisted temperature: a = 7.750 Å, b = 10.576 Å, c = 12.627 Å and β = 107.87° (Sheldrick and Häusler, Zeitschrift für anorganische und allgemeine Chemie 561, 139, 1988; COD 1540955). The relaxed volume is 1.5% smaller. In the measured cell, the relaxed fractional coordinates put every atom within 0.12 Å of its measured place."], "notes_on_the_results": {"notes": ["Relaxed KAsSe₂: space group Cc, 16 atoms in the primitive cell, 30.31 Å³ per atom, 3.73 g/cm³", "Neighbours: K1 has 7 Se at 3.34 to 3.65 Å and 2 As at 3.63 and 3.90 Å [1 more As at 4.27 Å]. K2 has 7 Se at 3.18 to 3.57 Å and 2 As at 3.86 and 3.87 Å [2 more As at 4.12 to 4.13 Å]. As1 has 3 Se (1 at 2.33, 1 at 2.48 and 1 at 2.50 Å) and 1 K at 3.63 Å. As2 has 3 Se (1 at 2.35, 1 at 2.48 and 1 at 2.50 Å) and 2 K at 3.86 and 3.90 Å. Se1 and Se2 have 1 As at 2.33 to 2.35 Å and 4 K at 3.18 to 3.52 Å. Se3 and Se4 have 2 As at 2.48 to 2.50 Å (96° apart) and 3 K at 3.26 to 3.65 Å.", "Formation energy: −0.619 eV per atom, from bcc K (space group Im-3m), grey As (space group R-3m) and trigonal Se (space group P3_121).", "Magnetism: no moments survive from a start with parallel spins.", "Band gap (optB86b-vdW): 1.40 eV, indirect, from a point near k = (0, 0.29, 0) to a point near k = (0.05, 1, −0.23). The least direct gap is 1.48 eV, at a point near k = (0.05, 1, −0.23). Here k is in the reciprocal axes of the conventional cell."]}, "run_times": {"this_calculation": ["The learned potential PET-MAD, first guess at the structure, which DFT may not use (16 atoms): 12 s on 4 vCPUs (Intel Xeon).", "VASP, optB86b-vdW single point, 2 runs (16 atoms): 70 s (45 k-points) and 87 s (12 k-points, spin-polarised, light settings) on 32 vCPUs.", "The learned potential PET-OMat, finite-difference Hessian to precondition DFT's relaxation (16 atoms): 11 s on 4 vCPUs (AMD EPYC).", "VASP, optB86b-vdW relaxation (16 atoms, 12 k-points, 5 steps): 2.9 min on 32 vCPUs (Intel Xeon).", "VASP, optB86b-vdW single point with band energies (16 atoms, 24 k-points, bands at 144 k-points): 7.3 min on 32 vCPUs (AMD EPYC).", "Together these used 6.8 vCPU-hours."]}}